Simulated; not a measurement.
{"formula": "RuSi0.733Hf0.267", "space_group": "Pm-3m", "property": "random alloy", "of": {"alloy": "RuSi1-xHfx", "x": 0.267}, "method": {"name": "r²SCAN on a special quasirandom cell of 60 atoms, at 0 K and without the entropy of mixing", "program": "The DFT code, and icet 4.0 for the arrangement", "known_error": "We have no test on such alloys, and in our tests on eight alloys of two metals, the mixing energy missed the measured or fitted one by 17 meV per atom on average, and by 48 in Cu–Au."}, "notes": ["Neither end member was found to have moments, and the cell was calculated without spin.", "The distances are means over each shared site's 8 nearest atoms.", "Our list of phases has no other structure of this formula, so none was compared."], "values": {"mixing_energy_meV_per_atom": 5.6, "interaction_parameter_eV_per_shared_site": 0.057, "formation_energy_eV_per_atom": -0.701, "density_g_per_cm3": 10.38, "volume_Å3_per_atom": 13.54, "volume_above_vegards_law_percent": 0.5, "mean_nearest_neighbour_distances_Å": {"Ru–Si": 2.58, "Ru–Hf": 2.67}}, "structure": {"cell": {"a": 3.003}, "sites": [["Ru", "1a", 0, 0, 0], [{"Si": 0.733, "Hf": 0.267}, "1b", 0.5, 0.5, 0.5]], "relaxed_in": "r²SCAN", "starting_structure": "one between the relaxed RuSi and HfRu, both begun in the structure of RuSi, which is a calculated one from the Materials Project"}, "ground_state": {"method": "r²SCAN", "program": "dft", "energy_above_hull_meV_per_atom": 57}, "notes_on_the_results": {"notes": ["Among measured and predicted phases the hull is of Ru2HfSi (Fm-3m) and RuSi (P2_13), and lies 51 meV per atom below the end members in this structure, from which the mixing energy is taken.", "The mixing energy takes the end members on the cell's own k-points, and would be 5.4 meV per atom with them on their usual meshes. In our tests on small cells of metals, the k-points left errors of up to 4 meV per atom in the mixing energy.", "The structure is the supercell's average, in RuSi's symmetry, and the atoms lie up to 0.19 Å from its sites. A learned potential took the relaxation's first steps, and DFT finished it.", "The formation energy is relative to hcp Ru, diamond Si and hcp Hf."]}, "run_times": {"this_property": ["r²SCAN single point, 11 runs (2 atoms): from 3 s (500 k-points, spin-polarised) to 48 s (4,200 k-points) on 4 vCPUs (AMD EPYC), summing to 1.9 min.", "r²SCAN single point (60 atoms, 140 k-points): 4.8 min on 16 vCPUs (AMD EPYC).", "r²SCAN relaxation, 7 runs (2 atoms): from 4 s (11×11×11 k-mesh, 2 steps) to 10 s (6,912 k-points, 4 steps) on 4 vCPUs (AMD EPYC), summing to 46 s.", "r²SCAN relaxation (60 atoms, 60 k-points, 5 steps): 4.0 min on 16 vCPUs (AMD EPYC).", "r²SCAN single point with band energies, 2 runs (2 atoms): 4 s (1,372 k-points, bands at 231 k-points) and 5 s (2,048 k-points, bands at 288 k-points) on 4 vCPUs (AMD EPYC).", "The learned potential PET-MAD, first guess at the structure, which DFT may not use (2 atoms): 14 s on 4 vCPUs (AMD EPYC).", "The learned potential PET-MAD, relaxations of the shaken end members, with the choice of their supercell (60 atoms): 22 s on 4 vCPUs (Intel Xeon).", "icet and the learned potential PET-MAD, search for a special quasirandom structure, and its relaxation to start DFT from (60 atoms): 30 s on 4 vCPUs (AMD EPYC).", "Together these used 2.6 vCPU-hours.", "Its runs, timed or not, include those on its pure end members."]}}